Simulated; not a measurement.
{"material": "amorphous In₄₀Sn₃₄Si₂₆ oxide", "nominal_atomic_percent": {"In": 14.29, "O": 64.29, "Si": 9.29, "Sn": 12.14}, "how_its_cells_were_made": "The learned potential PET-MAD-S 1.6 cooled 6 melts of about 98 atoms (starting temperature 3600 to 4200 K) at 79 to 93 K/ps, with its pressure corrected to DFT's, to 45% of their starting temperature, and then to 300 K in a few ps. VASP, in r²SCAN+rVV10 without spin, then relaxed each glass's atoms and volume at 0 K. Springs kept the hot anions from pairing. So fast a quench leaves more disorder than a real glass has, and the composition may really crystallise or unmix.", "cell": "Number 4 of 6. One cell's values scatter about the glass's.", "atoms_in_the_cell": {"In": 14, "O": 63, "Si": 9, "Sn": 12}, "structure": {"method": "A learned potential's quench, last relaxed in r²SCAN+rVV10 by our DFT code.", "cubic_cell_side_angstrom": 10.704, "positions_angstrom": {"In": [[8.44, 0.34, 6.8], [8.77, 6.01, 3.42], [0.78, 0.17, 9.15], [2.36, 2.83, 3.32], [10.38, 7.6, 8.85], [2.99, 7.3, 0.94], [8.55, 4.97, 10.17], [5.5, 4.91, 9.31], [0.99, 5.35, 5.55], [0.4, 4.89, 1.0], [3.64, 1.41, 10.07], [3.31, 10.7, 2.34], [10.51, 3.29, 8.45], [8.62, 9.55, 0.8]], "O": [[1.57, 1.04, 2.47], [2.27, 10.21, 6.14], [8.84, 2.38, 5.82], [9.43, 1.02, 2.93], [6.73, 6.12, 2.69], [6.89, 6.27, 9.94], [1.11, 6.71, 1.94], [10.05, 3.17, 10.55], [0.95, 7.01, 6.91], [5.04, 4.35, 3.68], [4.21, 3.38, 10.12], [10.21, 8.95, 2.43], [9.2, 5.57, 1.41], [7.84, 3.86, 3.5], [10.53, 5.63, 9.52], [5.0, 0.34, 6.57], [10.08, 4.8, 4.49], [6.03, 6.9, 7.44], [2.58, 4.09, 1.73], [0.95, 2.58, 4.93], [5.03, 8.11, 1.07], [3.84, 5.82, 8.18], [2.17, 8.95, 2.0], [4.8, 9.84, 3.45], [6.79, 9.5, 10.35], [6.68, 1.35, 0.35], [4.41, 5.78, 5.65], [7.38, 9.26, 7.35], [5.58, 1.57, 8.69], [5.78, 3.83, 7.49], [1.93, 4.53, 10.15], [7.52, 5.56, 5.42], [6.39, 1.5, 3.0], [8.78, 4.26, 7.92], [7.49, 9.13, 2.48], [8.92, 8.09, 10.16], [8.68, 7.08, 7.69], [1.11, 7.93, 4.32], [0.57, 1.55, 7.58], [4.16, 10.34, 0.34], [4.13, 5.7, 0.28], [7.45, 10.61, 4.98], [6.16, 3.68, 1.51], [8.2, 1.31, 8.65], [10.05, 10.21, 5.47], [6.14, 2.26, 5.83], [8.93, 7.83, 4.59], [4.25, 1.83, 1.55], [10.06, 0.12, 0.09], [4.86, 8.69, 9.08], [1.3, 4.38, 7.37], [3.54, 2.46, 7.2], [7.08, 3.51, 9.79], [0.12, 3.26, 2.41], [2.84, 0.06, 8.68], [2.52, 4.83, 4.26], [3.59, 7.98, 6.68], [4.03, 6.81, 3.15], [1.86, 7.5, 9.74], [1.59, 1.57, 10.48], [6.04, 8.04, 4.94], [0.05, 9.4, 7.93], [3.53, 1.46, 4.48]], "Si": [[3.99, 5.51, 4.13], [5.87, 2.07, 1.61], [5.15, 2.24, 7.18], [5.21, 9.23, 10.59], [3.28, 4.33, 0.33], [4.51, 6.68, 6.95], [7.0, 1.92, 9.54], [0.92, 8.16, 2.71], [6.46, 4.49, 2.88]], "Sn": [[5.74, 8.02, 3.02], [3.95, 9.68, 7.51], [7.26, 7.98, 8.94], [8.9, 9.83, 3.82], [2.11, 1.53, 6.17], [0.76, 8.89, 6.05], [1.87, 5.83, 8.63], [9.66, 2.79, 4.03], [7.55, 7.5, 6.06], [0.09, 1.61, 1.2], [7.55, 3.88, 6.41], [5.58, 0.65, 4.6]]}}, "density": {"method": "The volume that VASP's r²SCAN+rVV10 gave after the learned potential's quench.", "known_error": "It was 4% from the measured density (root mean square) in 45 oxide glasses and dense films.", "g_per_cm3": 5.81}, "thermal_conductivity": {"method": "Calculated by the harmonic theory of Allen and Feldman, in r²SCAN+rVV10 without spin, by our plane-wave PAW DFT code. That relaxed the cell's atoms again at its volume, to 0.003 eV/Å, and found its force constants by perturbation theory, at 500 eV and Γ. They were interpolated to 4×4×4 wavevectors, with the long-ranged forces of the Born charges. A mode's diffusivity sums its couplings to the others by the heat flux, and we gave that sum's delta function a Gaussian's standard deviation of 1.2 meV, which is four spacings of the lower half of the modes. The modes have Bose–Einstein statistics, and the structure is frozen at every temperature. Anharmonicity, the long free paths of sound waves, any electrons' heat and a film's interfaces are left out.", "known_error": "It usually reads low, and it failed its check on films. For about 55 bulk oxide glasses at room temperature, it gave a median 0.8 of the measured value, and 0.65 to 1.1 for eight in ten. About a quarter of those were measured as diffusivities, which we multiplied by our own heat capacities. For 19 oxide and nitride films the median was 0.8 too, but that range was 0.5 to 1.6, and it predicted the changes between one laboratory's films no better than assuming none. In–Zn and In–Ga–Zn oxides read 0.45 to 0.75, and no oxide of Hf or Zr could be checked. Other temperatures are nearly unchecked, and the cold values can be much lower still, as Si₃N₄'s was at 100 K.", "at_300_k_w_per_m_k": 0.731, "along_x_y_and_z_at_300_k_w_per_m_k": [0.651, 0.7, 0.84], "by_temperature_w_per_m_k": {"100 K": 0.41, "150 K": 0.54, "200 K": 0.628, "250 K": 0.688, "300 K": 0.731, "400 K": 0.783, "500 K": 0.813, "600 K": 0.831}}, "dielectric_response": {"method": "Perturbation theory in r²SCAN+rVV10 by our DFT code, on a shifted 2×2×2 mesh, with the ions' part from the harmonic modes at Γ. One soft mode can dominate that part in a cell.", "known_error": "These weren't themselves checked against measurements. In 356 oxide cells both constants were a median 2% above those of a method in VASP, whose static constant erred by about 25% against measured oxides. That one was 1.6 to 1.8 times too high for five of nine films with much La or Zr, and only 0.4 to 0.6 of the four highest measured constants, those of Nb₂O₅, SrTa₂O₆, LaLuO₃ and a bismuth borate.", "electronic_dielectric_constant": 3.85, "static_dielectric_constant": 15.1, "mean_born_charges_e": {"In": 3.33, "O": -2.0, "Si": 3.4, "Sn": 4.06}}, "run_times": ["r²SCAN+rVV10 relaxation, perturbation theory with a field and Allen–Feldman sums in our DFT code (98 atoms): 558 s on 16 vCPUs (AMD EPYC)."]}